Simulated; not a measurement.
{"formula": "PuCu2", "space_group": "Imma", "property": "Bader charges", "method": {"name": "r²SCAN, with Bader's analysis of the density", "program": "our DFT code", "known_error": "In our tests on over 100 crystals, our DFT code's and VASP's mean charges of an element differed by 0.01 e in the median, and by about 0.3 e at most, in perchlorates, where our DFT code's match a calculation with all the electrons."}, "notes": ["A Bader charge is not an oxidation state: in a salt it's usually smaller, and in an alloy it also counts how the atoms share the space.", "Our own script averages the atoms' charges, and gives any maximum of the density on a bond between two like atoms of a non-metal or metalloid to those atoms.", "Electrons between the atoms, as in an electride, count as an atom's unless the density has a maximum there.", "The values leave out spin–orbit coupling.", "The remaining notes are on the crystal's structure and ground state.", "A real form can lie above another if it is made at high pressure or temperature. DFT can also misrank two forms, as r²SCAN puts rutile above anatase, and hcp Co above bcc.", "A partly filled 5f shell has several states in r²SCAN, and a calculation can end in one that is up to 0.1 eV per atom above the lowest, with another gap and another ranking of the magnetic orders. In our tests, r²SCAN's volumes for metals with moments on plutonium ran from 6% too small to 10% too large.", "The ground state's moments on plutonium are the spins alone, without the orbital moments that spin–orbit coupling brings. The real moments on plutonium, and their order, may be quite different, and in many such metals they vanish.", "DFT can miss strong correlation in the 5f bands of plutonium, so the real states at the Fermi level may be quite different.", "r²SCAN can give a metal moments that are too large, or that the real one lacks, and can choose the wrong order."], "caution": "The crystal's structure or ground state is in some doubt; see the notes after the results.", "structure": {"cell": {"a": 4.393, "b": 6.699, "c": 7.244}, "sites": [["Pu", "4e", 0, 0.25, 0.0448], ["Cu", "8h", 0, 0.0543, 0.6655]], "relaxed_in": "r²SCAN", "starting_structure": "a calculated one from the Materials Project"}, "values": {"mean_charges_e": {"Pu": 1.16, "Cu": -0.58}, "mean_basin_volumes_Å3": {"Pu": 21.1, "Cu": 16.1}}, "ground_state": {"method": "r²SCAN", "program": "our DFT code", "energy_above_hull_meV_per_atom": 6, "magnetic_order": "antiferromagnetic"}, "notes_on_the_results": {"notes": ["The remaining notes are on the crystal's structure and ground state.", "The crystal lies 6 meV per atom above another structure of this formula, one from Alexandria in space group P6_3/mmc.", "In its magnetic order, a distortion shifts atoms by up to 0.02 Å, which is averaged out in the structure that is given."]}, "run_times": {"this_property": ["Our DFT code, r²SCAN single point with Bader charges (24 atoms, 216 k-points, spin-polarised): 2.4 min on 16 vCPUs (AMD EPYC)."]}}